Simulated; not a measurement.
{"formula": "Sr2Ir3InSn4", "space_group": "P-4m2", "property": "orbital make-up of the electronic states", "method": {"name": "r²SCAN, with Löwdin's projections of the states", "program": "our DFT code", "known_error": "In our tests on 61 crystals, our DFT code and VASP agreed within 0.05 eV on a centre and 1 point on a share nine times in ten, but another choice of orbitals often changes a share by 10 to 60% of itself, and typically moves a centre by 0.1 eV, or by 0.3 for an early metal's d and 0.7 for a metal's p."}, "notes": ["Our DFT code projects the states on free atoms' orbitals, made orthogonal by Löwdin's method, and our own script averages over energy, so counts and shares are approximate.", "A shell's centre is the mean energy of the middle 80% of its filled states, over all its element's atoms, and its marks are the means around their 10% and 90% points. Its count includes its share of the bonds, so a formally empty shell has one too.", "Energies are from the Fermi level, and states are counted down to −12 eV, or −17 for In 5s, In 5p, Sn 5s and Sn 5p. A shell may have gaps between its marks, so its centre is a mean and needn't be a level. Weight in a distant band can pull a mark far out, and the centre too.", "Densities of states are of both spins, and are converged to about 5%, except beside narrow peaks and in dips. Those at the Fermi level are averaged over about 0.1 eV, so beside a steep edge they take in its tail.", "The rest of the states lies in shells that aren't named, such as most elements' outer s, or in no orbital, as between the atoms. Most metals' empty p shells aren't projected on, so their neighbours' counts and shares take in part of that weight.", "The empty d shell of Sr is projected on for the shares, and not for the counts.", "The d shell of Sr is wide enough to take in part of the neighbours' states, so its weight at the Fermi level can be too high.", "These states are calculated without spin–orbit coupling, which would split In 5p, Ir 5d and Sn 5p."], "structure": {"cell": {"a": 4.542, "c": 11.366}, "sites": [["Sr", "2g", 0, 0.5, 0.258], ["Ir", "1a", 0, 0, 0], ["Ir", "2g", 0, 0.5, 0.6229], ["In", "1b", 0.5, 0.5, 0], ["Sn", "1c", 0.5, 0.5, 0.5], ["Sn", "1d", 0, 0, 0.5], ["Sn", "2g", 0, 0.5, 0.8536]], "relaxed_in": "r²SCAN", "starting_structure": "a calculated one from the Alexandria database"}, "values": {"filled_shells": {"Ir 5d": {"electrons_per_atom": 8.3, "centre_eV": -2.29, "lower_mark_eV": -4.1, "upper_mark_eV": -0.8}, "In 5s": {"electrons_per_atom": 1.1, "centre_eV": -6.5, "lower_mark_eV": -9.6, "upper_mark_eV": -1.9}, "In 5p": {"electrons_per_atom": 2.3, "centre_eV": -3.87, "lower_mark_eV": -8.4, "upper_mark_eV": -0.8}, "Sn 5s": {"electrons_per_atom": 1.4, "centre_eV": -7.88, "lower_mark_eV": -9.9, "upper_mark_eV": -3.2}, "Sn 5p": {"electrons_per_atom": 2.9, "centre_eV": -3.28, "lower_mark_eV": -6.4, "upper_mark_eV": -0.6}}, "states_at_the_fermi_level_per_eV_per_atom": 0.6, "mean_states_per_eV_per_atom_in_ranges_from_the_fermi_level": {"−1.5 to 0 eV": 0.64, "−0.3 to 0 eV": 0.59, "0 to 0.3 eV": 0.54, "0 to 1.5 eV": 0.39}, "shares_at_the_fermi_level_percent": {"Ir 5d": 39, "Sn 5p": 31, "Sr 4d": 16, "In 5p": 4, "Sn 5s": 2, "In 5s": 1, "the rest": 7}, "states_at_the_fermi_level_per_eV_per_atom_of_its_element": {"Sr 4d": 0.48, "Ir 5d": 0.79, "In 5s": 0.047, "In 5p": 0.24, "Sn 5s": 0.036, "Sn 5p": 0.46}}, "ground_state": {"method": "r²SCAN", "program": "our DFT code", "energy_above_hull_meV_per_atom": 95, "magnetic_order": "none"}, "notes_on_the_results": {"notes": ["Within 1.5 eV of the Fermi level the density of states, per eV and atom and averaged over about 0.1 eV, is highest (0.81) at −1.25 eV. Within 1.5 eV of the Fermi level it is lowest (0.27) at the upper end of that range."]}, "run_times": {"this_property": ["Our DFT code, r²SCAN single point with density of states, 2 runs (10 atoms, 192 k-points, 1,350-point k-mesh for the density of states): 28 to 66 s each on 16 vCPUs.", "Of these, the runs added for the analysis of the shells (methods run: r²SCAN) used 18 vCPU-minutes.", "Of these, the runs added for the analysis of the Fermi level (methods run: r²SCAN) used 7.5 vCPU-minutes.", "A calculation may also rest on runs that weren't added for it."]}}